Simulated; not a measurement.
{"material": "amorphous Si₂₄As₂₂Te₅₄", "family": "selector and phase-change alloys", "design": {"base": "Te", "second": "Si", "second_percent": 24, "third": "As", "third_percent": 22, "fourth": null, "fourth_percent": 0}, "nominal_atomic_percent": {"As": 22.0, "Si": 24.0, "Te": 54.0}, "method": "One cell of this glass, which learned potentials quenched from the melt and DFT then relaxed. One cell's values scatter about the glass's. The melts were cooled under a load, which was chosen to bring six trial glasses near their measured densities. So fast a quench leaves more disorder than a real glass has, and the composition may really crystallise or unmix. VASP then calculated the cells in r²SCAN+rVV10 at one k-point, without spin. A cell counts as relaxed if no force is over 0.15 eV/Å. A learned potential proposes how the ions follow a strain or a field, and directions in which it slides are pinned. That can leave one cell's modulus a fifth too high. The moduli are Voigt's averages, an upper bound. Neighbours are counted within 0.4 Å of the sum of their covalent radii but not across four-membered rings, and their means are over the atoms. The mean bond length averages each kind of bond's median. The formation energy is from the elements' crystals and molecules, whose runs had their own cutoff and k-meshes, with no correction. The electrons' responses are plain r²SCAN's. The spectrum is of independent electrons on a finer mesh, with the empty bands raised by HSE06's shift. Tauc's line is fitted where α is 100,000 to 400,000 per cm. The index is at 1550 nm, from that spectrum alone. The index leaves out the defects' absorption, below the Tauc gap or under 0.25 eV in r²SCAN. A nearly gapless cell's index can be a fifth from the others'.", "check_against_measurements": {"summary": "Against measurements on chalcogenide films and glasses, this method's mean error, and its root-mean-square error in a change, were: density 3% low and 4% (32 cases, and 1 with no value); Young's modulus 14% low and 20% (32 cases); index 7% high and 11% (18 cases); dielectric constant κ 4% high and 24% (8 cases, and 2 with no value); Tauc gap 22% low and 29% (27 cases). Over amorphous materials of all sorts, they were 1% high and 2% for 50 bond lengths, and 1% high and 13% for 53 coordination numbers. Between like materials the Tauc gap did no better than predicting no change. There were too few cases to judge dielectric constant κ. No formation energy or thermal conductivity was compared.", "properties": {"density": {"bar": "met", "least_change_taken_as_resolved": "10%"}, "Young's modulus": {"bar": "missed, with an error in a change of 20%, against a bar of 13% and 44% for predicting no change", "least_change_taken_as_resolved": "22%"}, "refractive index": {"bar": "missed, with an error in a change of 11%, against a bar of 3.5% and 22% for predicting no change", "least_change_taken_as_resolved": "13%"}, "mean bond length": {"bar": "missed, with an error in a change of 2.7% among films, against a bar of 2% and 22% for predicting no change", "least_change_taken_as_resolved": "4%"}, "mean coordination number": {"bar": "missed, with an error in a change of 13% (15% among films), against a bar of 10% and 69% for predicting no change", "least_change_taken_as_resolved": "17%"}}, "failed": {"Tauc gap, between like materials": "an error in a change of 29%, against a bar of 9% and 24% for predicting no change"}}, "atoms_in_the_cell": {"As": 22, "Si": 24, "Te": 54}, "density_g_per_cm3": 4.548, "youngs_modulus_gpa": 19.403, "mean_coordination": 2.72, "mean_bond_length_angstrom": 2.544, "formation_energy_ev_per_atom": 0.046, "bulk_modulus_gpa": 15.799, "shear_modulus_gpa": 7.49, "failures": [], "structure_from_the_learned_potential": {"cubic_cell_side_angstrom": 14.959, "positions_angstrom": {"As": [[11.209, 8.843, 13.272], [5.764, 10.667, 14.593], [5.089, 10.324, 5.677], [1.196, 6.566, 4.388], [2.912, 8.792, 3.109], [4.279, 12.921, 7.913], [1.472, 6.259, 14.183], [9.592, 3.214, 12.336], [2.543, 14.715, 8.27], [7.027, 0.281, 7.776], [10.169, 14.244, 5.659], [3.745, 5.249, 14.102], [6.956, 7.701, 3.635], [12.801, 10.026, 11.846], [3.737, 6.903, 1.736], [12.795, 7.239, 14.268], [13.841, 11.281, 13.738], [11.916, 6.051, 10.527], [3.206, 3.282, 2.892], [2.053, 12.028, 5.053], [8.262, 11.462, 8.067], [3.401, 6.416, 5.616]], "Si": [[6.873, 8.769, 5.749], [10.424, 6.524, 3.416], [13.356, 1.337, 4.594], [0.498, 4.609, 5.535], [14.192, 13.227, 12.362], [10.024, 10.343, 9.28], [8.973, 13.802, 7.759], [7.556, 0.51, 3.325], [0.531, 11.798, 3.141], [10.307, 7.332, 11.682], [10.839, 3.907, 10.355], [5.74, 14.085, 9.456], [4.943, 6.406, 3.742], [2.078, 2.947, 4.968], [13.118, 5.608, 12.556], [10.825, 6.319, 0.243], [12.98, 13.361, 2.016], [3.45, 8.707, 6.275], [4.646, 7.266, 13.171], [8.418, 1.592, 9.248], [7.679, 13.492, 0.405], [1.572, 13.333, 9.926], [2.107, 5.384, 2.559], [13.623, 1.983, 12.183]], "Te": [[4.313, 0.823, 10.545], [7.249, 2.465, 11.292], [12.356, 0.243, 6.696], [0.42, 13.597, 1.325], [12.953, 2.573, 9.852], [9.022, 1.587, 5.055], [11.104, 4.542, 1.963], [1.873, 2.99, 8.682], [3.873, 4.304, 11.625], [1.166, 2.09, 12.354], [3.845, 2.837, 6.766], [13.099, 3.854, 4.973], [6.369, 6.936, 7.426], [8.991, 10.133, 5.826], [5.245, 14.088, 14.82], [13.116, 11.822, 4.013], [12.253, 9.796, 8.155], [11.983, 0.69, 2.508], [9.909, 8.225, 1.608], [12.381, 7.748, 4.451], [5.248, 10.089, 3.033], [0.854, 0.947, 4.043], [6.531, 8.132, 14.6], [0.308, 4.639, 1.0], [0.615, 5.352, 7.948], [9.493, 3.681, 8.227], [7.11, 12.791, 11.104], [12.157, 7.226, 7.15], [9.023, 5.733, 13.294], [8.66, 8.343, 10.089], [12.603, 14.928, 13.282], [11.73, 12.062, 0.19], [9.108, 0.447, 14.634], [4.926, 11.006, 12.103], [4.322, 8.396, 8.647], [1.302, 10.025, 1.498], [3.012, 11.29, 9.516], [12.56, 3.53, 13.85], [1.685, 14.042, 12.443], [14.054, 12.876, 9.842], [1.165, 9.794, 6.137], [0.579, 13.39, 6.747], [4.148, 13.634, 2.323], [8.562, 5.746, 4.881], [8.223, 13.091, 2.817], [10.886, 11.732, 11.217], [5.854, 6.188, 11.216], [0.589, 5.298, 11.866], [5.629, 3.981, 3.663], [8.274, 11.318, 14.298], [7.566, 2.086, 1.312], [2.842, 8.917, 12.744], [5.198, 0.334, 4.277], [10.179, 14.781, 9.775]]}}, "structure_relaxed_by_dft": {"cubic_cell_side_angstrom": 14.984, "positions_angstrom": {"As": [[11.246, 8.802, 13.329], [5.775, 10.497, 14.508], [5.125, 10.447, 5.558], [1.205, 6.647, 4.317], [2.965, 8.842, 2.974], [4.296, 12.949, 8.017], [1.484, 6.243, 14.15], [9.729, 3.164, 12.376], [2.671, 14.843, 8.454], [7.049, 0.248, 7.895], [10.112, 14.223, 5.658], [3.761, 5.182, 14.094], [7.004, 7.72, 3.607], [12.803, 10.039, 11.884], [3.79, 6.915, 1.643], [12.847, 7.202, 14.297], [13.84, 11.331, 13.764], [11.975, 6.053, 10.547], [3.225, 3.322, 2.916], [2.143, 12.208, 5.087], [8.233, 11.449, 8.101], [3.408, 6.516, 5.563]], "Si": [[6.871, 8.828, 5.698], [10.452, 6.495, 3.455], [13.313, 1.326, 4.553], [0.409, 4.696, 5.478], [14.117, 13.264, 12.344], [9.995, 10.339, 9.321], [8.987, 13.773, 7.8], [7.437, 0.54, 3.44], [0.657, 11.965, 3.156], [10.347, 7.306, 11.7], [10.918, 3.908, 10.373], [5.845, 14.003, 9.588], [4.965, 6.45, 3.694], [2.003, 3.027, 4.95], [13.211, 5.607, 12.552], [10.873, 6.23, 0.24], [12.985, 13.413, 1.999], [3.472, 8.833, 6.159], [4.727, 7.201, 13.217], [8.474, 1.547, 9.339], [7.558, 13.474, 0.498], [1.516, 13.385, 9.918], [2.15, 5.424, 2.536], [13.655, 1.918, 12.165]], "Te": [[4.454, 0.709, 10.739], [7.329, 2.39, 11.41], [12.334, 0.197, 6.657], [0.39, 13.691, 1.268], [13.002, 2.502, 9.818], [8.986, 1.576, 5.141], [11.194, 4.512, 2.02], [1.494, 2.944, 8.58], [3.927, 4.269, 11.59], [1.194, 1.935, 12.42], [3.654, 2.913, 6.86], [13.016, 3.806, 5.168], [6.312, 7.03, 7.394], [9.038, 10.134, 5.854], [5.128, 14.083, 14.952], [13.243, 11.892, 3.996], [12.237, 9.828, 8.211], [11.893, 0.67, 2.486], [9.968, 8.157, 1.591], [12.371, 7.798, 4.467], [5.33, 10.075, 2.909], [0.779, 1.097, 3.89], [6.731, 8.014, 14.531], [0.332, 4.652, 0.974], [0.506, 5.446, 7.892], [9.509, 3.679, 8.295], [7.288, 12.648, 11.122], [12.343, 7.278, 7.168], [9.064, 5.631, 13.294], [8.666, 8.3, 10.124], [12.537, 14.953, 13.296], [11.715, 12.126, 0.167], [8.988, 0.403, 14.726], [5.065, 10.898, 12.002], [4.281, 8.539, 8.563], [1.568, 10.353, 1.398], [2.857, 11.307, 9.517], [12.664, 3.518, 13.836], [1.621, 14.039, 12.489], [14.014, 12.998, 9.81], [1.191, 9.923, 5.99], [0.723, 13.649, 6.744], [4.144, 13.532, 2.456], [8.607, 5.788, 4.969], [8.095, 13.139, 2.937], [10.853, 11.71, 11.29], [5.82, 6.245, 11.145], [0.666, 5.238, 11.84], [5.648, 4.029, 3.75], [8.278, 11.281, 14.511], [7.47, 2.071, 1.378], [2.974, 8.963, 13.005], [5.034, 0.424, 4.32], [10.282, 14.775, 9.741]]}}, "run_times": ["melt and quench on a learned NEP in LAMMPS, and an anneal on PET-MAD-S 1.6, 6 runs (100 atoms): 991 to 1,262 s each on 4 vCPUs (AMD EPYC).", "r²SCAN+rVV10 relaxation in VASP, 6 runs (100 atoms): 634 to 1,842 s each on 16 vCPUs (AMD EPYC).", "r²SCAN response to a field in VASP, 3 runs (100 atoms): 1,177 to 5,207 s each on 16 vCPUs (AMD EPYC, Intel Xeon).", "r²SCAN+rVV10 force constants in VASP, 2 runs (100 atoms): 538 to 697 s each on 16 vCPUs (AMD EPYC, Intel Xeon).", "r²SCAN+rVV10 elastic constants in VASP, 6 runs (100 atoms): 813 to 2,909 s each on 16 vCPUs (AMD EPYC, Intel Xeon).", "HSE06 levels in VASP, 4 runs (100 atoms): 170 to 227 s each on 16 vCPUs (AMD EPYC).", "r²SCAN optical spectrum in VASP, 4 runs (100 atoms): 537 to 942 s each on 16 vCPUs (AMD EPYC, Intel Xeon).", "r²SCAN response to a field in VASP, with no result: 6,885 s on 16 vCPUs (AMD EPYC)."]}